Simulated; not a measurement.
{"formula": "NaBa3RuO6", "space_group": "R-3c", "property": "magnetic ordering temperature, exchange couplings and magnons", "method": {"name": "r²SCAN fit to collinear orders' energies, with a classical Monte Carlo", "program": "The DFT code and UppASD 6.0.2", "known_error": "On insulators in our tests, it came within a quarter of the measured ordering temperature for 8 of 17, and was mostly too high."}, "notes": ["The couplings are from the energies of collinear orders, with the relaxed crystal held. 10 runs were made, in cells of up to 44 atoms. The k-meshes have 16 to 32 points.", "The magnons are from linear spin-wave theory without anisotropy.", "The Curie–Weiss temperature is much rougher than an ordering temperature, and can have the wrong sign where couplings compete.", "A coupling's neighbours are the number of such pairs that an atom of its first site has, on average.", "With the same couplings, quantum spins S would have mean-field and Curie–Weiss temperatures (S + 1)/S times as large as these classical ones.", "The remaining notes are on the crystal's structure and ground state.", "r²SCAN can choose the wrong magnetic order, or give one to a crystal that really has none."], "caution": "The crystal's structure or ground state is in some doubt; see the notes after the results.", "values": {"neel_temperature_K": 44, "mean_field_temperature_K": 60, "curie_weiss_temperature_K": -55, "model_keeps_the_order": true, "magnon_bandwidth_meV": 11, "fastest_magnon_speed_km_per_s": 7.0, "slowest_magnon_speed_km_per_s": 4.4, "mean_spins_with_what_they_induce_μB": {"Ru": 3.0}, "chief_couplings": [{"pair": "Ru–Ru", "distance_Å": 5.93, "neighbours": 2, "spins": "opposed", "J_meV": -4.03}, {"pair": "Ru–Ru", "distance_Å": 6.18, "neighbours": 6, "spins": "opposed", "J_meV": -1.13}, {"pair": "Ru–Ru", "distance_Å": 7.07, "neighbours": 6, "spins": "parallel", "J_meV": 0.11}]}, "structure": {"cell": {"a": 10.145, "c": 11.867}, "sites": [["Na", "6a", 0, 0, 0.25], ["Ba", "18e", 0.3565, 0, 0.25], ["Ru", "6b", 0, 0, 0], ["O", "36f", 0.0173, 0.1664, 0.4017]], "relaxed_in": "r²SCAN", "starting_structure": "a measured one from the Crystallography Open Database"}, "ground_state": {"method": "r²SCAN", "program": "dft", "energy_above_hull_meV_per_atom": 0, "magnetic_order": "antiferromagnetic"}, "notes_on_the_results": {"notes": ["They are fitted to E = −Σ J e·e over pairs of unit vectors, so a positive J favours parallel spins. There are 3 couplings, out to 7.1 Å, which take in those of longer bonds. The fit misses the energies by 0.05 meV per spin, where those energies span 15 meV per spin.", "All of one atom's couplings add up to: Ru +15.5 meV. In such a sum each counts as positive where it favours this order. In the model, parallel spins lie 15 meV per spin above this order, with the structure held.", "In the model this order is stable against every small turn, so no spiral, canting or other order lies lower.", "The remaining notes are on the crystal's structure and ground state.", "Without a U, the gap in r²SCAN of a compound with moments on an open d shell can be several times too narrow.", "The ground state leaves out spin–orbit coupling, which is strong on Ru, and can change or remove the moments, and with them the order and any gap."]}, "run_times": {"this_property": ["r²SCAN single point, 2 runs (22 atoms, 32 k-points, spin-polarised): 18 s each on 4 vCPUs (AMD EPYC).", "r²SCAN single point, 8 runs (44 atoms, 16 k-points, spin-polarised): 9 to 20 s each on 16 vCPUs (AMD EPYC), summing to 2.0 min.", "UppASD, classical Heisenberg Monte Carlo temperature scan with the model's ground state and spin waves (2 spins and 14 couplings per cell, supercells of some thousands of spins): 13 s on 16 vCPUs (Intel Xeon).", "Together these used 38 vCPU-minutes."]}}